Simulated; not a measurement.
{"title": "Selective deposition: Mo(CO)₆ [hexacarbonylmolybdenum] on a layer of the inhibitor EtI [iodoethane] on bare TiN(100)", "layer": {"each_molecule_binds_by": "EtI → C₂H₅* + I*", "molecules_in_the_full_cell": 3, "molecules_per_nm2": 1.7, "note": "The layer is taken as given here, whether or not it would form and last at a process's temperature."}, "notation": "A star marks what is bound to the surface, and an inhibitor's group is written as its formula in square brackets.", "series": [{"series": "Selective deposition: Mo(CO)₆ [hexacarbonylmolybdenum] on a layer of EtI [iodoethane] on each surface", "what_changes": "the surface"}, {"series": "Selective deposition: each precursor on a layer of EtI [iodoethane] on bare TiN(100)", "what_changes": "the precursor"}, {"series": "Selective deposition: Mo(CO)₆ [hexacarbonylmolybdenum] on a layer of each inhibitor on bare TiN(100)", "what_changes": "the inhibitor"}], "method": {"slab": "The slab was cut from the bulk crystal, with 4 atomic layers. The lowest 2 are held at the bulk's places. Its pattern was then repeated in a wider cell. Learned potentials proposed the layer's packing. For this record DFT relaxed all but the 80 held atoms of the slab's 184 (Ti₈₀C₆H₁₅N₈₀I₃), in a periodic cell of 13.36 by 13.36 Å at 90° (1.78 nm²) that is 25 Å high. Those atoms and that height are the full layer's.", "dft": "Plane-wave PAW DFT, with a cutoff of 540 eV (around which the plane waves fade out), a 2×2 mesh of k-points shifted from Γ by 0.5 and 0.5 of a step, Gaussian smearing of 0.2 eV and a dipole correction. Each gas is one molecule in a box, at the same cutoff. Structures were converged on r²SCAN+rVV10's own forces, to 0.05 eV/Å, or at worst 0.1, unless a doubt says otherwise, by our optimiser, in which a learned potential only chooses the next point. Each energy is then a single point with a search for lower electronic states, magnetic ones included. The values in optB88-vdW and rev-vdW-DF2 are such single points on r²SCAN+rVV10's structures, and not those methods' own minima or saddles.", "search": "The structures were proposed by the potential PET-MAD (PET-MAD-S 1.6, learned from r²SCAN without spin), with D3(BJ) added. For binding, the whole precursor was dropped on the layer from up to 28 starts, and the lowest were briefly annealed with the layer. A reaction's own start counts as bound too, unless the potential's way in to it has a hump that would hinder it. A lower start behind such a hump is noted, or listed as a reaction if it binds by over 1.8 eV. Each search's energies count from the lowest, in DFT, of a few forms of the layer alone, among them any lower one that it had itself made. These reactions were searched, unless a note says otherwise: the sort that is fastest on the clean face and up to two others, at the roomiest places that the layer leaves, and the likeliest of a few sorts of attack on the inhibitor. For each, the precursor was lowered into the layer from up to 28 starts, held with its bonds half made, and annealed. The lowest structures were climbed to saddles, or scanned along those bonds. Where the top was low, the precursor was also drawn back out by stages, to look for a higher point on its way in. DFT then converged the best path's top and its products, but didn't follow the path between them. A saddle has a negative curvature in DFT along the reacting bonds, and may have soft unstable motions besides. Where none was reached, the top is a structure that springs held, without the springs' energy, which can lie above or below the true saddle. Where the way in has a top too, the values are for the one whose free energy at 500 K is estimated to be higher, and each rate takes whichever is higher by its own method and temperature. A second learned potential also annealed some of the best structures, and its structure is used where DFT found that clearly lower. A lower pose or path, or another reaction altogether, may exist.", "states": "All of these are r²SCAN+rVV10's, unless a key names another method. An atom's number is its place in the cell, and a bonded neighbour is any atom within about 1.3 times the sum of the covalent radii, which at a saddle can be a mere contact. Energies count from the surface before the step, with any arriving gas far away. Atoms' moments are Hirshfeld's. The dipole is the whole cell's, and is positive where its positive end is on top. The room above a site is the mean distance to the inhibitors' nearest heavy atom from points 1.5, 3 and 4.5 Å above it, each counted up to 6 Å. Positions are those of the precursor and the atoms that hold it, with the vacuum along +z.", "rates": "Rates are by transition-state theory, from each named method's energies on r²SCAN+rVV10's structures, with a value for each temperature. The spread is the range of the methods' logarithms. rev-vdW-DF2 and optB88-vdW are close kin, so their agreement shows little. Gases are ideal, with their translation, rigid rotation, symmetry number and spin. Estimated vibrations come from a rule of ours, which turns a gas's rigid motions into soft vibrations and is fitted to calculated ones, so their prefactors are only typical ones. On 919 calculated states, most of them outside that fit, it misses the free energy's thermal part by 12% on average (about 13-fold in a rate at 280 °C), and by far more with bulky ligands, so it's shifted to match a like calculated state where there is one. For a bulky precursor that is bonded or reacting on an insulator's layer, that shift instead comes from fits of ours to how tightly its structure is held, made on about 4,000 calculated states. With each face left out in turn, they miss those states' thermal part by 5% on average (about threefold in a rate at 250 °C). They're less sure in the most crowded states, and at a top that is no saddle. On a conductor's layer the same fits are used, and are less sure, since they were made on insulators. They're corrected there by half of their mean miss on the clean face, for that precursor or else for others. Every site is taken to cover 0.2 nm², to match the calculated one, to ignore its neighbours and to trap each molecule that strikes it while it's empty. Desorption follows from that by detailed balance. “At once” marks a constant over kT/h, about 10¹³ s⁻¹, where this theory fails and no spread is given. A reaction's rate is how fast an unreacted site is converted for good, if that were its only reaction. A product can fall back until its by-product leaves, or until a further step uses it up, which is assumed to take a second. Only the time that a site spends unreacted is counted, so a rate can exceed that step's. The rate includes the wait for a molecule, so it can't exceed the collisions, and methods that all reach that limit may still differ on the barrier. Tunnelling, other conformers and a weakly bound molecule's free gliding are left out, so the spread isn't the whole error. These are single steps on an ideal face, and not rates of growth."}, "known_errors": ["This method's transition states missed our check against measurements: r²SCAN+rVV10 put 18 of 19, mostly of small molecules on silicon and metals, lower against the gas than experiments do, and was off by 0.38 eV on average (76% of their mean size, or 3.7 decades in a rate at 250 °C), and rev-vdW-DF2 by 0.30 eV (59%). A second check judged r²SCAN+rVV10's mean errors by pass marks that we fixed beforehand. Its measurements are mostly of small molecules, and its desorptions mostly of weakly bound ones, near 200 K. The 55 free-energy barriers to desorption from metals were 22% off, mostly too high, which passes, but is no better than guessing one value for all (rev-vdW-DF2 was 30% off, mostly too low, and misses). Without Au and Ag r²SCAN+rVV10's error is 32%, which would miss. The 31 on bare oxides and graphite were 18% off, which passes (rev-vdW-DF2 was 29% off, and misses). The 20 prefactors of desorption were 1.5 decades off, mostly too high, which only just passes, but is no better than guessing one value for all. The 16 free-energy barriers to a first reaction on metals were 26% off, mostly too low, which misses (rev-vdW-DF2 was 26% off, mostly too low, and misses). The 14 free-energy barriers to a layer's decomposition on metals were 51% off, mostly too high, which misses, and is no better than guessing one value for all (rev-vdW-DF2 was 50% off, and misses). The worst was four times too high, in a perfect layer that left its fragments no free site, and 3 more layers gave no value. The 10 chances that a precursor reacts at a collision were 4.2 decades off, too high in 8, which misses, and is no better than guessing one value for all (rev-vdW-DF2 was 4.0 decades off, too high in 8, and misses). About half of those references are our estimates from the dose that saturates a face, whereas the calculation is for its best site. The 12 chances that H₂ or CH₄ reacts at a collision with a metal were 1.6 decades off, too high in 12, which passes (rev-vdW-DF2 was 1.0 decades off, too high in 10, and passes). The 43 full layers' densities were 27% off, which misses. On metals the outcome was right for 42 of 43 molecules that react on heating, and 18 of 27 that leave whole, which misses. Another 5 of its slowest cases hadn't ended. No rate was checked for a precursor of Mo, Ru or Hf, on a native oxide, or for any precursor on a layer.", "The layer is one packing in a small periodic cell, on an ideal slab, and a missing molecule repeats in every cell. A real layer has a range of gaps, and boundaries and dirt, and can spread aside to make room. A co-reactant can also change it, as by hydrolysing a silane's remaining ligands. So these numbers don't say whether a real film grows. No barrier in a layer has been checked against a measurement.", "Forty cases on layers were searched again, from another seed and with twice the effort. In r²SCAN+rVV10, 76 bound states moved by 0.06 eV on average (5% of the binding), and three were lower by 0.2 to 0.9 eV. 126 reactions' tops moved by 0.15 eV (13% of their mean distance from the gas's level): 12 were lower by 0.2 to 1.3 eV, and 14 higher by 0.2 to 1.0. So the fastest rate at 250 °C moved over a hundredfold on 17 of 75 faces. Both searches share their potentials and their rules for sites, and can miss the same path.", "Outside the rates, energies are electronic ones, extrapolated to no smearing, with no zero-point, thermal or entropy terms and no spin–orbit coupling. They hold for this slab and coverage, and the slab's size wasn't varied for this case.", "These are calculated steps on ideal slabs, and no forecast of whether or where a film grows, even where the methods agree. A rule that we built on such steps called 22 of 50 published cases of selective deposition rightly (44%), where always saying “no selectivity” gets 25."], "on_the_full_layer": {"the_layer_alone": {"room_above_the_roomiest_site_Å": 4.6, "work_function_eV": 4.82, "dipole_e_Å": -2.28}, "binding": {"doubts": ["Some of these results are doubtful; see the notes after them."], "value": {"quantity": "adsorption energy of the whole precursor, which is negative where it binds", "eV": {"r²SCAN+rVV10": -1.4, "optB88-vdW": -1.34, "rev-vdW-DF2": -1.05}, "agreement": "The slab's 3 methods with dispersion agree on the sign, and span 0.35 eV, or 25% of r²SCAN+rVV10's value."}, "held_by": "bonding of its O to the face's Ti", "shortest_distances_Å": {"its O to the face's Ti": 2.31}, "height_of_its_Mo_above_the_undisturbed_layer's_highest_heavy_atom_Å": 1.4, "bader_charge_of_the_bound_molecule_e": -0.12, "notes": ["optB88-vdW's values are less sure, since the program warned of the bound precursor (density in vacuum).", "rev-vdW-DF2's values are less sure, since the program warned of the bound precursor (density in vacuum)."], "notes_on_the_results": {"doubts": ["The program warned of the electronic state or energy of the bound precursor (density in vacuum)."]}}, "reactions": [{"sort": "scission of its Mo–CO bond", "equation": "Mo(CO)₆ → Mo(CO)₅* + CO*"}], "not_searched": ["No attack on the inhibitor was searched, since none of the usual sorts suits it and this precursor.", "The clean face's reaction Mo(CO)₆ → MoC₆O₆*, with new covalent bonds wasn't searched here."], "rates": {"celsius": [150, 250, 350], "gas_pressure_Pa": 10, "log10_collisions_with_a_site_per_second": [4.2, 4.2, 4.1], "the_whole_molecule": {"vibrations": "estimated", "entropy_of_adsorption_J_per_mol_K_at_250_C_and_1_bar": -183, "desorption": {"log10_prefactor_per_second_at_250_C": 17.5, "arrhenius_activation_energy_eV_at_250_C": {"r²SCAN+rVV10": 1.31, "rev-vdW-DF2": 0.96, "optB88-vdW": 1.25}, "log10_rate_constant_per_second": {"r²SCAN+rVV10": [1.9, 4.9, 6.9], "rev-vdW-DF2": [6.0, 8.2, 9.7], "optB88-vdW": [2.6, 5.5, 7.4], "spread": [4.1, 3.3, 2.8]}}, "log10_share_of_sites_taken_if_it_did_not_react": {"r²SCAN+rVV10": [0.0, -0.8, -2.8], "rev-vdW-DF2": [-1.8, -4.1, -5.6], "optB88-vdW": [0.0, -1.3, -3.3], "spread": [1.8, 3.3, 2.8]}}, "reactions": [{"equation": "Mo(CO)₆ → Mo(CO)₅* + CO*"}]}}, "on_the_layer_with_one_molecule_missing": {"the_layer_alone": {"room_above_the_roomiest_site_Å": 6.0, "work_function_eV": 4.41, "dipole_e_Å": -1.86}, "binding": {"doubts": ["Some of these results are doubtful; see the notes after them."], "value": {"quantity": "adsorption energy of the whole precursor, which is negative where it binds", "eV": {"r²SCAN+rVV10": -1.47, "optB88-vdW": -1.26, "rev-vdW-DF2": -0.97}, "agreement": "The slab's 3 methods with dispersion agree on the sign, and span 0.50 eV, or 34% of r²SCAN+rVV10's value."}, "held_by": "bonding of its C to the face's Ti and bonding of its O to the face's Ti", "shortest_distances_Å": {"its O to the face's Ti": 2.09, "its C to the face's Ti": 2.15}, "height_of_its_Mo_above_the_undisturbed_layer's_highest_heavy_atom_Å": 0.7, "bader_charge_of_the_bound_molecule_e": -1.13, "notes": ["optB88-vdW's values are less sure, since the program warned of the bound precursor (density in vacuum).", "rev-vdW-DF2's values are less sure, since the program warned of the bound precursor (density in vacuum)."], "notes_on_the_results": {"doubts": ["The program warned of the electronic state or energy of the bound precursor (density in vacuum)."]}}, "reactions": [{"sort": "scission of its Mo–CO bond", "equation": "Mo(CO)₆ → Mo(CO)₅* + CO*"}], "not_searched": ["No further reaction was searched, since in the learned potential the precursor reacts freely with the face itself."], "rates": {"celsius": [150, 250, 350], "gas_pressure_Pa": 10, "log10_collisions_with_a_site_per_second": [4.2, 4.2, 4.1], "the_whole_molecule": {"vibrations": "estimated", "entropy_of_adsorption_J_per_mol_K_at_250_C_and_1_bar": -206, "desorption": {"log10_prefactor_per_second_at_250_C": 18.7, "arrhenius_activation_energy_eV_at_250_C": {"r²SCAN+rVV10": 1.38, "rev-vdW-DF2": 0.88, "optB88-vdW": 1.17}, "log10_rate_constant_per_second": {"r²SCAN+rVV10": [2.2, 5.4, 7.5], "rev-vdW-DF2": [8.1, 10.2, 11.5], "optB88-vdW": [4.7, 7.4, 9.2], "spread": [5.9, 4.8, 4.0]}}, "log10_share_of_sites_taken_if_it_did_not_react": {"r²SCAN+rVV10": [0.0, -1.3, -3.4], "rev-vdW-DF2": [-3.9, -6.0, -7.4], "optB88-vdW": [-0.6, -3.3, -5.1], "spread": [3.9, 4.7, 4.0]}}, "reactions": [{"equation": "Mo(CO)₆ → Mo(CO)₅* + CO*"}]}}, "run_times": ["annealing of the layer with the learned potential PET-MAD and D3(BJ), 2 runs (176 to 184 atoms): 499 to 876 s each on 16 vCPUs (AMD EPYC).", "search for the precursor's poses on the layer with the learned potential PET-MAD and D3(BJ), 2 runs (189 to 197 atoms): 880 to 1,052 s each on 16 vCPUs (AMD EPYC).", "search for the precursor's reaction in the layer with the learned potential PET-MAD and D3(BJ), 2 runs (189 to 197 atoms): 2,224 to 2,867 s each on 16 vCPUs (AMD EPYC).", "r²SCAN+rVV10 relaxation of a molecule in the DFT code, with the learned potential PET-MAD choosing the steps (13 atoms): 85 s on 8 vCPUs (AMD EPYC).", "r²SCAN+rVV10 single point of a molecule in the DFT code, with a search for lower electronic states (13 atoms): 46 s on 8 vCPUs (AMD EPYC).", "r²SCAN+rVV10 relaxation, with the learned potential PET-MAD choosing the steps, 13 runs (176 to 197 atoms): 265 to 3,954 s each on 16 vCPUs (AMD EPYC, Intel Xeon).", "anneals by molecular dynamics, and relaxations with a learned potential, and not DFT, 6 runs (189 to 197 atoms): 68 to 177 s each on one shared H100.", "r²SCAN+rVV10 single point, with a search for lower electronic states, 8 runs (176 to 197 atoms): 1,024 to 5,794 s each on 16 vCPUs (AMD EPYC, Intel Xeon).", "r²SCAN+rVV10 search for a saddle in the DFT code, with the learned potential PET-MAD choosing the steps, 2 runs (189 to 197 atoms): 1,126 to 1,811 s each on 16 vCPUs (AMD EPYC).", "rev-vdW-DF2 single point, with a search for lower electronic states, 7 runs (176 to 197 atoms): 298 to 796 s each on 16 vCPUs (AMD EPYC, Intel Xeon).", "optB88-vdW single point, with a search for lower electronic states, 7 runs (176 to 197 atoms): 323 to 890 s each on 16 vCPUs (AMD EPYC, Intel Xeon).", "rev-vdW-DF2 single point of a molecule in the DFT code, with a search for lower electronic states (13 atoms): 25 s on 8 vCPUs (AMD EPYC).", "optB88-vdW single point of a molecule in the DFT code, with a search for lower electronic states (13 atoms): 25 s on 8 vCPUs (AMD EPYC).", "rev-vdW-DF2 single point, with a search for lower electronic states (197 atoms): 650 s on 32 vCPUs (Intel Xeon).", "optB88-vdW single point, with a search for lower electronic states (197 atoms): 667 s on 32 vCPUs (Intel Xeon)."]}